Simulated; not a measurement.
{"material": "amorphous SiO₂/largely crystalline HfO₂ with an oxide layer of Pr, at 10.9×10¹⁴ cations/cm²", "family": "thinner and thicker dipole layers between amorphous silica and largely crystalline hafnia", "design": {"dopant": "Pr", "codopant": null, "share": 50, "cations": 12}, "added_cations_1e14_per_cm2": {"Pr": 10.88}, "method": "Learned potentials made this structure. NEP89 quenched the two films, and PET-MAD relaxed them, and then, with every mass set to 25 u, melted the middle of the stack at 5000 K, held it at 3200 K for 4.5 ps, cooled it to 1400 K in 9 ps and then to 100 K, and relaxed it. r²SCAN in our DFT code at 500 eV (PAW, Γ point, dipole correction) then relaxed it for up to 12 steps, towards 0.12 eV/Å. Atoms tagged 0 stayed where the potentials put them, and those tagged 2 moved as one body. The undoped stacks' and crystalline oxides' values were calculated beforehand in our DFT code, with the same PAW files. A threshold shift is the vacuum step of a blank, which is the same stack with a layer of HfO₂, less this stack's. The learned potential is poor for open 4f shells, so it melted La in place of Pr, and only the DFT relaxation tells the two apart. There Pr is trivalent, with its 4f electrons held in the core, so their levels are left out of the gap. The blank's layer has as many cations as this one. What HSE06 adds to the blank is taken from a blank with eight. No cell was tested for whether bonds still join the silica to the hafnia.", "check_against_measurements": "At this dose the method failed its check. With La, Al and Y, mean shifts from the blank were 0.37 V off, where predicting no shift gives 0.29, though the three came out in the measured order. From the stack with no layer, which wasn't the check's zero, they were 0.20 V off. The measured values were interpolated or scaled from other doses, and the other elements and quantities are unchecked at this one. No measured shift was compared for Pr.", "limits": "There is no silicon channel, gate metal or fixed charge, and the layer was put at the interface by hand. The potentials have no explicit long-range electrostatics. PET-MAD's energies favour large dipoles more than r²SCAN's do, so it probably exaggerates differences between layers. The slab's free faces can set its gap. The melt's height is fixed by an assumed volume for each oxide, which the added thickness mostly repeats.", "note": "This is one small glass. Its step scatters from glass to glass by 0.6 to 1.2 V, depending on the layer, so only the mean of many is a prediction. A state's shares are as our DFT code divides it among the atoms, and another division would give other shares.", "caution": "Some of these results are doubtful; see the notes after them.", "zero_of_the_shifts": "The blank only adds HfO₂ to HfO₂, which should shift nothing, yet its vacuum step lies 0.41 ± 0.05 V from that of the stack with no layer, for an unknown cause. So the zero of these shifts is unsure by about that much, and those from the blank were mostly more negative than the measured ones.", "threshold_shift_of_all_cells_V": {"mean": -0.858, "standard_error": 0.08, "cells": 127, "mean_from_the_stack_with_no_layer": -0.445}, "r2SCAN": {"vacuum_step_hafnia_less_silica_eV": -1.544, "slab_gap_eV": 3.9, "highest_filled_state_shares": {"O": 0.95, "Si": 0.01, "Hf": 0.03, "Pr": 0.02}, "lowest_empty_state_shares": {"O": 0.39, "Si": 0.0, "Hf": 0.61, "Pr": 0.0}, "threshold_shift_V": -0.387, "largest_force_left_eV_per_angstrom": 0.082, "dopants": {"Pr": {"effective_coordination_number": 5.18, "oxygen_bond_angstrom": 2.403, "share_of_its_oxygens_on_Si": 0.59, "share_of_its_oxygens_on_Hf": 0.36}}, "Si_O_Si_bridges": 37, "oxygens_on_one_Si": 22, "O_O_bonds": 0}, "structure_from_the_learned_potentials": {"cell_angstrom": [10.5, 10.5, 31.0], "elements": "O O O Si O Si O Si O O O Si Si O Si O Si O O Si O O O Si Si O O O Si Si O Si O Si O Si O Si O Si O O Si O Si O O O O Si O O O O O O O O O O Si O Si O Si O O O O O Si O O O O O Hf O Hf Hf Hf Hf O O O O Hf O O Hf O O Hf O O Hf O O Hf O O O Hf O O O O Hf O Hf Hf O O O Hf O Hf O Hf O Hf O O Hf O O O O O O O O O O Hf Hf O Hf O Hf O O Hf O Pr O O Pr O Pr O O O O O Pr Pr O O Pr Pr Pr O Pr O O O O O Pr Pr O Pr O", "tags": "000101100101110000010110110111000110101010011011010010101100001101010001111121112211212122222212221121112121221222111212111222212112112122122112111111111111111111111111111111", "positions_angstrom": [[5.747, 2.725, 7.757], [1.735, 3.892, 5.788], [0.318, 4.396, 7.935], [6.296, 3.05, 9.23], [6.294, 5.914, 7.617], [3.97, 1.648, 12.962], [3.646, 2.802, 14.048], [0.259, 4.372, 6.308], [9.318, 0.576, 5.527], [9.776, 5.043, 13.595], [5.131, 6.697, 5.521], [3.352, 9.412, 14.072], [0.95, 4.845, 9.407], [7.998, 1.712, 14.791], [8.843, 1.992, 6.187], [10.344, 5.91, 5.904], [7.461, 5.685, 8.719], [9.013, 8.357, 6.167], [1.593, 8.544, 7.891], [1.583, 3.884, 16.854], [6.5, 4.325, 5.566], [5.793, 8.954, 9.764], [7.718, 10.355, 11.455], [5.953, 2.95, 6.168], [1.587, 7.966, 9.437], [5.074, 3.744, 10.024], [3.918, 0.04, 8.754], [10.431, 4.676, 10.647], [0.308, 5.634, 14.705], [4.332, 8.955, 9.132], [9.634, 3.344, 5.697], [9.035, 6.769, 6.369], [1.346, 0.962, 8.559], [3.674, 5.782, 17.231], [8.647, 2.203, 12.251], [6.416, 5.857, 5.988], [1.523, 6.352, 9.251], [2.049, 9.017, 6.408], [7.012, 1.876, 10.057], [10.226, 0.905, 8.59], [7.312, 6.427, 10.109], [4.352, 7.884, 7.86], [3.193, 3.701, 6.516], [2.275, 3.906, 9.842], [3.636, 3.788, 10.773], [0.735, 9.336, 5.551], [3.054, 8.416, 10.041], [3.5, 4.936, 11.872], [9.304, 1.963, 7.756], [8.224, 1.287, 10.972], [8.743, 6.346, 7.941], [9.842, 10.011, 7.863], [6.176, 5.204, 13.526], [4.4, 3.028, 5.603], [9.454, 10.417, 13.575], [3.531, 5.275, 6.997], [3.439, 2.313, 11.515], [4.805, 8.679, 13.833], [7.236, 1.981, 5.852], [2.794, 10.474, 6.516], [9.833, 9.723, 6.263], [7.792, 6.409, 5.413], [9.246, 1.533, 13.748], [8.412, 7.768, 12.284], [3.943, 6.858, 6.624], [9.598, 0.977, 10.083], [7.516, 4.09, 9.036], [0.357, 8.444, 10.379], [2.828, 7.73, 5.81], [3.059, 2.506, 7.639], [2.815, 0.906, 7.868], [0.142, 2.263, 13.941], [3.951, 8.32, 19.96], [2.516, 6.904, 17.212], [5.458, 5.73, 21.136], [9.212, 7.791, 21.635], [0.475, 5.716, 25.156], [2.486, 5.744, 21.272], [5.737, 9.556, 20.125], [0.621, 6.813, 21.402], [2.226, 8.381, 24.052], [7.474, 5.717, 25.156], [2.204, 8.204, 21.938], [9.608, 10.028, 17.938], [7.475, 6.97, 23.573], [5.69, 0.457, 21.603], [9.224, 8.38, 24.055], [5.739, 8.19, 21.941], [7.472, 4.246, 23.769], [5.721, 3.13, 24.058], [0.473, 9.496, 23.769], [9.222, 4.569, 25.584], [7.475, 0.465, 25.162], [7.472, 1.719, 23.581], [3.973, 0.336, 19.765], [0.474, 0.464, 25.163], [5.728, 9.818, 25.584], [2.224, 4.567, 25.586], [2.224, 4.182, 20.037], [0.172, 5.117, 20.587], [7.477, 9.498, 23.765], [9.158, 7.389, 18.219], [7.3, 6.744, 21.436], [1.829, 10.146, 18.265], [5.719, 1.762, 25.535], [7.768, 10.429, 20.207], [2.222, 7.01, 25.524], [0.584, 1.617, 21.524], [5.724, 7.012, 25.526], [3.973, 5.717, 25.154], [3.997, 7.028, 21.475], [3.97, 4.244, 23.766], [9.222, 9.816, 25.587], [9.225, 1.76, 25.535], [5.847, 4.31, 19.676], [5.863, 9.722, 18.124], [0.337, 1.177, 18.32], [2.221, 1.757, 25.537], [9.171, 8.913, 19.643], [5.721, 4.571, 25.58], [4.032, 1.682, 21.401], [6.957, 2.597, 19.576], [2.309, 0.438, 21.671], [2.222, 3.127, 24.061], [0.474, 6.969, 23.571], [3.974, 6.97, 23.571], [2.226, 9.815, 25.582], [7.169, 7.944, 19.792], [9.226, 7.01, 25.528], [0.712, 8.075, 19.798], [3.973, 3.094, 19.919], [0.474, 1.717, 23.579], [0.982, 2.472, 19.757], [0.094, 0.067, 20.302], [9.222, 3.129, 24.06], [2.262, 9.564, 20.199], [3.971, 1.718, 23.579], [5.727, 8.381, 24.052], [7.792, 5.043, 20.649], [3.976, 0.464, 25.162], [3.978, 9.497, 23.768], [9.217, 2.43, 21.828], [7.337, 1.711, 21.319], [0.474, 4.244, 23.769], [6.784, 7.517, 17.279], [4.899, 6.263, 16.267], [5.559, 1.344, 13.154], [4.0, 6.288, 13.764], [5.634, 1.888, 16.612], [3.81, 0.705, 17.278], [6.872, 5.1, 18.163], [0.375, 4.589, 15.985], [3.076, 4.414, 16.441], [2.202, 2.995, 21.913], [7.377, 9.205, 15.833], [7.559, 0.784, 17.211], [7.999, 5.472, 12.205], [1.748, 5.487, 13.96], [2.292, 8.283, 13.578], [1.149, 3.686, 12.541], [6.934, 9.746, 13.676], [0.73, 8.159, 17.074], [1.263, 4.558, 18.299], [8.052, 8.63, 10.017], [10.424, 7.163, 15.052], [1.612, 2.253, 17.017], [9.306, 2.323, 17.875], [3.11, 9.804, 15.623], [5.736, 2.961, 21.922], [0.096, 8.556, 12.822], [5.9, 3.167, 14.757], [3.142, 0.255, 13.128], [9.151, 4.565, 18.802], [4.04, 5.312, 18.768]]}, "structure_after_r2SCAN": {"cell_angstrom": [10.5, 10.5, 31.0], "elements": "O O O Si O Si O Si O O O Si Si O Si O Si O O Si O O O Si Si O O O Si Si O Si O Si O Si O Si O Si O O Si O Si O O O O Si O O O O O O O O O O Si O Si O Si O O O O O Si O O O O O Hf O Hf Hf Hf Hf O O O O Hf O O Hf O O Hf O O Hf O O Hf O O O Hf O O O O Hf O Hf Hf O O O Hf O Hf O Hf O Hf O O Hf O O O O O O O O O O Hf Hf O Hf O Hf O O Hf O Pr O O Pr O Pr O O O O O Pr Pr O O Pr Pr Pr O Pr O O O O O Pr Pr O Pr O", "tags": "000101100101110000010110110111000110101010011011010010101100001101010001111121112211212122222212221121112121221222111212111222212112112122122112111111111111111111111111111111", "positions_angstrom": [[5.747, 2.725, 7.757], [1.735, 3.892, 5.788], [0.318, 4.396, 7.935], [6.291, 3.058, 9.225], [6.294, 5.914, 7.617], [3.892, 1.528, 12.784], [3.596, 2.605, 13.958], [0.259, 4.372, 6.308], [9.318, 0.576, 5.527], [9.675, 5.073, 13.46], [5.131, 6.697, 5.521], [3.454, 9.428, 13.922], [0.959, 4.861, 9.384], [7.955, 1.724, 14.639], [8.843, 1.992, 6.187], [10.344, 5.91, 5.904], [7.461, 5.685, 8.719], [9.013, 8.357, 6.167], [1.593, 8.544, 7.891], [1.52, 4.193, 16.68], [6.5, 4.325, 5.566], [5.823, 8.964, 9.712], [7.752, 10.361, 11.376], [5.953, 2.95, 6.168], [1.599, 7.981, 9.433], [5.086, 3.746, 10.048], [3.918, 0.04, 8.754], [10.443, 4.659, 10.61], [0.182, 5.76, 14.521], [4.347, 8.962, 9.125], [9.634, 3.344, 5.697], [9.035, 6.769, 6.369], [1.346, 0.962, 8.559], [3.512, 6.193, 17.122], [8.619, 2.236, 12.183], [6.416, 5.857, 5.988], [1.502, 6.376, 9.238], [2.049, 9.017, 6.408], [7.013, 1.862, 10.003], [10.226, 0.905, 8.59], [7.293, 6.443, 10.093], [4.352, 7.884, 7.86], [3.193, 3.701, 6.516], [2.306, 3.963, 9.778], [3.617, 3.781, 10.751], [0.735, 9.336, 5.551], [3.069, 8.41, 10.033], [3.477, 4.86, 11.913], [9.304, 1.963, 7.756], [8.225, 1.301, 10.915], [8.743, 6.346, 7.941], [9.842, 10.011, 7.863], [6.081, 5.249, 13.55], [4.4, 3.028, 5.603], [9.488, 10.456, 13.489], [3.531, 5.275, 6.997], [3.352, 2.277, 11.396], [4.808, 8.574, 13.518], [7.236, 1.981, 5.852], [2.794, 10.474, 6.516], [9.833, 9.723, 6.263], [7.792, 6.409, 5.413], [9.25, 1.563, 13.646], [8.357, 7.865, 12.263], [3.943, 6.858, 6.624], [9.626, 0.999, 10.08], [7.516, 4.09, 9.036], [0.368, 8.478, 10.372], [2.828, 7.73, 5.81], [3.059, 2.506, 7.639], [2.815, 0.906, 7.868], [0.126, 2.304, 13.889], [3.889, 8.692, 19.719], [2.349, 7.285, 17.142], [5.387, 6.14, 20.928], [9.138, 8.194, 21.434], [0.4, 6.117, 24.922], [2.4, 6.129, 21.083], [5.66, 9.953, 19.92], [0.546, 7.183, 21.17], [2.151, 8.781, 23.818], [7.399, 6.118, 24.922], [2.13, 8.6, 21.699], [9.565, 10.327, 17.745], [7.4, 7.37, 23.339], [5.611, 0.863, 21.385], [9.149, 8.781, 23.821], [5.642, 8.598, 21.723], [7.397, 4.646, 23.535], [5.646, 3.53, 23.825], [0.398, 9.896, 23.535], [9.148, 4.97, 25.35], [7.4, 0.865, 24.928], [7.397, 2.119, 23.347], [3.894, 0.711, 19.534], [0.399, 0.864, 24.929], [5.654, 10.218, 25.35], [2.149, 4.967, 25.352], [2.144, 4.571, 19.832], [0.112, 5.477, 20.376], [7.402, 9.898, 23.531], [9.058, 7.701, 18.079], [7.225, 7.136, 21.224], [1.762, 10.449, 17.985], [5.644, 2.162, 25.301], [7.704, 10.82, 20.01], [2.147, 7.41, 25.29], [0.521, 1.972, 21.289], [5.649, 7.412, 25.292], [3.898, 6.117, 24.921], [3.91, 7.417, 21.24], [3.896, 4.644, 23.532], [9.147, 10.216, 25.353], [9.15, 2.16, 25.301], [5.75, 4.663, 19.544], [5.798, 10.106, 17.928], [0.301, 1.497, 18.1], [2.146, 2.157, 25.303], [9.094, 9.27, 19.457], [5.646, 4.972, 25.347], [3.939, 2.048, 21.168], [7.019, 3.05, 19.397], [2.238, 0.801, 21.426], [2.147, 3.527, 23.827], [0.399, 7.369, 23.337], [3.899, 7.37, 23.337], [2.151, 10.215, 25.348], [7.083, 8.34, 19.594], [9.151, 7.41, 25.294], [0.628, 8.431, 19.567], [3.904, 3.449, 19.701], [0.399, 2.117, 23.345], [0.905, 2.821, 19.532], [0.032, 0.415, 20.081], [9.147, 3.529, 23.826], [2.193, 9.921, 19.932], [3.896, 2.118, 23.345], [5.652, 8.781, 23.818], [7.741, 5.421, 20.551], [3.901, 0.864, 24.928], [3.904, 9.897, 23.534], [9.157, 2.809, 21.6], [7.286, 2.088, 21.101], [0.399, 4.644, 23.535], [6.638, 7.826, 17.196], [4.75, 6.693, 16.198], [5.492, 1.212, 12.909], [3.904, 6.32, 13.819], [5.649, 2.27, 16.464], [3.8, 1.044, 17.04], [6.777, 5.496, 18.078], [0.256, 4.757, 15.813], [2.961, 4.851, 16.225], [2.127, 3.37, 21.685], [7.39, 9.389, 15.699], [7.529, 1.008, 16.96], [7.871, 5.618, 12.224], [1.611, 5.632, 13.756], [2.26, 8.337, 13.798], [1.124, 3.751, 12.464], [6.914, 9.701, 13.509], [0.477, 8.417, 16.897], [1.161, 4.878, 18.101], [8.084, 8.62, 9.985], [10.28, 7.286, 14.868], [1.645, 2.571, 16.853], [9.254, 2.588, 17.642], [3.611, 10.088, 15.373], [5.67, 3.366, 21.673], [0.148, 8.637, 12.774], [5.893, 3.062, 14.399], [3.073, 0.12, 12.835], [9.01, 4.746, 18.709], [3.873, 5.672, 18.644]]}, "notes_on_the_results": {"known_limit": "Where our DFT code holds a lanthanide's 4f shell in the core, it uses pslibrary's PAW files with an added f projector. That projector was set by agreement with VASP, so a repeat in VASP isn't wholly independent. "}, "run_times": ["melt and quench of 2 cells with the learned potential PET-MAD, 64 runs (174 atoms): 2,315 to 6,805 s each on 4 vCPUs (AMD EPYC, Intel Xeon).", "r²SCAN relaxation in our DFT code, 128 runs (174 atoms): 188 to 1,014 s each on 16 vCPUs (AMD EPYC, Intel Xeon).", "HSE06 single point in our DFT code, 4 runs (174 atoms): 614 to 946 s each on 16 vCPUs (AMD EPYC, Intel Xeon)."]}